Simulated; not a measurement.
{"formula": "MnTa2O6", "space_group": "P4_2/mnm", "property": "band gap", "method": {"name": "HSE06, without phonons or spin–orbit coupling, but for the values that name the coupling", "program": "dft", "known_error": "In our tests on 44 magnetic insulators of 3d metals, HSE06 missed the measured gap, mostly an edge of absorption, by 0.7 eV on average, and was usually too wide."}, "notes": ["Whether the gap is direct is judged in the zone of the magnetic cell, which is twice as large as the crystal's primitive cell and folds its bands.", "Excitations within a partly filled d shell can absorb light far below this gap.", "That is with the moments along c, and is only an estimate, since a magnet's band edges may be other states in the two methods.", "The remaining notes are on the crystal's structure and ground state.", "r²SCAN+U can choose the wrong magnetic order, or give one to a crystal that really has none."], "values": {"band_gap_eV": 3.22, "gap_type": "direct", "least_direct_gap_eV": 3.22, "band_gap_with_spin_orbit_eV": 3.21, "sizes_of_the_largest_moments_within_atomic_spheres_μB": {"Mn": 4.21}}, "structure": {"cell": {"a": 4.78, "c": 9.316}, "sites": [["Mn", "2a", 0, 0, 0], ["Ta", "4e", 0, 0, 0.3324], ["O", "4f", 0.315, 0.315, 0], ["O", "8j", 0.2929, 0.2929, 0.3182]], "relaxed_in": "r²SCAN+U (U = 1.7 eV on Mn)", "starting_structure": "a guess, made by putting other elements into another crystal's structure, and relaxing or resizing it with learned potentials"}, "ground_state": {"method": "r²SCAN+U", "program": "dft", "energy_above_hull_meV_per_atom": 10, "band_gap_eV": 2.31, "band_gap_with_spin_orbit_eV": 2.31, "magnetic_order": "antiferromagnetic"}, "notes_on_the_results": {"notes": ["The gap with spin–orbit coupling is HSE06's, less the 0.01 eV that the coupling takes from the gap in r²SCAN+U on this structure.", "The remaining notes are on the crystal's structure and ground state.", "The crystal's relaxation began in space group P2_1/c with 18 atoms in the primitive cell, and ended within 0.03 Å of the higher symmetry of space group P4_2/mnm.", "The crystal lies 10 meV per atom above another structure of this formula, a measured one (COD 8103683) in space group Pbcn."]}, "run_times": {"this_property": ["HSE06 single point with band energies (36 atoms, 45 k-points, bands at 9 k-points, spin-polarised): 91 s on 32 vCPUs (AMD EPYC)."]}}